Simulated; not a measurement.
{"material": "amorphous Al₄₇Hf₃₇Si₁₆ oxide", "family": "amorphous high-κ oxides", "design": {"base": "Al", "second": "Hf", "second_percent": 37, "third": "Si", "third_percent": 16, "fourth": null, "fourth_percent": 0, "nitrogen": 0}, "nominal_atomic_percent": {"Al": 17.0, "Hf": 13.38, "O": 63.83, "Si": 5.79}, "method": "One cell of this glass, which learned potentials quenched from the melt and DFT then relaxed. One cell's values scatter about the glass's. Springs kept the hot anions from pairing. So fast a quench leaves more disorder than a real glass has, and the composition may really crystallise or unmix. VASP then calculated the cells in r²SCAN+rVV10 at one k-point, without spin. A cell counts as relaxed if no force is over 0.15 eV/Å. A learned potential proposes how the ions follow a strain or a field, and directions in which it slides are pinned. That can leave one cell's modulus a fifth too high. The moduli are Voigt's averages, an upper bound. Neighbours are counted within 1.32 times the cation's usual distance to its three nearest anions, and their means are over the cations. The mean bond length averages each kind of bond's median. The formation energy is from the elements' crystals and molecules, whose runs had their own cutoff and k-meshes, with no correction. The electrons' responses are plain r²SCAN's. The spectrum is of independent electrons on a finer mesh, with the empty bands raised by HSE06's shift. Tauc's line is fitted where α is 30,000 to 200,000 per cm, and no gap is given where it ends well below the cells' lowest transitions. The index is at 633 nm, from ε∞ in a finite field, with that spectrum's dispersion.", "check_against_measurements": {"summary": "Against measurements on dense films and bulk glasses of oxides and oxynitrides, this method's mean error, and its root-mean-square error in a change, were: density 1% low and 5% (45 cases); Young's modulus 18% low and 21% (29 cases); index 1% high and 3% (34 cases); dielectric constant κ 3% low and 37% (76 cases); Tauc gap 13% low and 23% (31 cases, and 1 with no value). Over amorphous materials of all sorts, they were 1% high and 2% for 50 bond lengths, and 1% high and 13% for 53 coordination numbers. No formation energy or thermal conductivity was compared.", "properties": {"density": {"bar": "met", "least_change_taken_as_resolved": "12%"}, "Young's modulus": {"bar": "missed, with an error in a change of 21% (23% among films), against a bar of 11% and 64% for predicting no change", "least_change_taken_as_resolved": "26%"}, "refractive index": {"bar": "missed, with an error in a change of 4.1% among films, against a bar of 3.5% and 19% for predicting no change", "least_change_taken_as_resolved": "7%"}, "dielectric constant κ": {"bar": "missed, with an error in a change of 37% (45% among films), against a bar of 15% and 90% for predicting no change", "least_change_taken_as_resolved": "57%"}, "Tauc gap": {"bar": "missed, with an error in a change of 23%, against a bar of 9% and 39% for predicting no change", "least_change_taken_as_resolved": "26%"}, "mean bond length": {"bar": "missed, with an error in a change of 2.7% among films, against a bar of 2% and 22% for predicting no change", "least_change_taken_as_resolved": "4%"}, "mean coordination number": {"bar": "missed, with an error in a change of 13% (15% among films), against a bar of 10% and 69% for predicting no change", "least_change_taken_as_resolved": "17%"}}}, "atoms_in_the_cell": {"Al": 18, "Hf": 14, "O": 65, "Si": 5}, "density_g_per_cm3": 5.897, "youngs_modulus_gpa": 172.233, "mean_coordination": 5.27, "mean_bond_length_angstrom": 1.936, "formation_energy_ev_per_atom": -3.389, "bulk_modulus_gpa": 136.089, "shear_modulus_gpa": 66.805, "failures": [], "structure_from_the_learned_potential": {"cubic_cell_side_angstrom": 10.571, "positions_angstrom": {"Al": [[9.578, 0.571, 3.757], [3.402, 6.437, 6.176], [2.633, 5.916, 10.023], [7.349, 1.135, 7.955], [6.603, 6.96, 5.801], [3.102, 1.097, 8.863], [8.073, 9.116, 4.495], [0.729, 8.572, 10.307], [5.147, 9.135, 3.668], [1.25, 10.326, 5.168], [8.028, 4.306, 0.532], [0.457, 9.183, 2.405], [2.256, 3.835, 7.898], [5.921, 3.459, 2.391], [0.177, 3.875, 3.473], [4.813, 4.308, 6.348], [2.632, 2.73, 5.362], [10.374, 5.409, 9.212]], "Hf": [[2.843, 4.051, 2.184], [6.162, 1.449, 5.078], [2.956, 0.479, 3.056], [10.147, 6.407, 1.637], [5.84, 7.054, 9.695], [5.406, 9.363, 7.332], [8.497, 8.233, 8.027], [5.958, 6.472, 2.275], [7.759, 8.96, 1.201], [10.005, 2.397, 6.634], [3.691, 9.027, 0.35], [7.883, 4.441, 7.773], [5.018, 4.036, 9.666], [8.016, 4.673, 4.216]], "O": [[3.5, 10.396, 7.634], [4.685, 4.652, 2.812], [2.521, 9.168, 4.283], [0.737, 6.763, 10.347], [5.775, 8.057, 0.961], [1.511, 5.062, 8.838], [9.693, 9.21, 3.782], [1.715, 9.519, 0.977], [2.331, 6.534, 4.836], [1.259, 7.559, 2.709], [4.215, 7.511, 3.28], [9.796, 3.864, 8.168], [7.649, 5.376, 6.084], [6.512, 7.387, 7.671], [7.324, 9.911, 8.027], [7.259, 4.598, 2.118], [6.864, 8.876, 3.141], [0.987, 4.766, 2.008], [5.649, 8.649, 5.425], [5.837, 0.766, 6.883], [2.134, 8.753, 9.159], [4.181, 9.759, 2.145], [10.371, 0.838, 5.389], [10.294, 1.108, 0.181], [9.301, 1.125, 8.238], [4.214, 5.789, 8.945], [1.36, 0.904, 8.851], [3.452, 7.966, 7.026], [4.925, 0.354, 4.068], [4.174, 0.62, 10.221], [7.713, 8.012, 9.887], [0.884, 0.153, 3.207], [9.557, 5.053, 0.218], [9.665, 3.571, 5.032], [5.553, 5.55, 0.522], [8.784, 0.277, 2.072], [8.171, 8.105, 5.932], [7.874, 0.359, 4.659], [6.755, 3.004, 3.903], [8.084, 6.959, 1.735], [1.838, 3.586, 4.064], [7.143, 4.694, 9.631], [5.493, 2.591, 0.905], [9.959, 8.519, 1.117], [3.297, 7.154, 0.493], [1.452, 2.784, 6.75], [6.35, 1.856, 9.259], [7.838, 2.528, 6.819], [3.096, 4.726, 6.648], [2.511, 1.026, 4.99], [3.193, 4.377, 0.246], [5.806, 4.014, 7.714], [6.886, 6.354, 4.071], [3.052, 2.127, 2.082], [10.119, 9.441, 9.189], [6.615, 0.004, 0.593], [4.454, 2.874, 5.405], [9.203, 6.334, 8.242], [3.478, 2.806, 8.658], [9.95, 2.331, 2.731], [4.878, 8.746, 9.225], [1.184, 9.404, 6.671], [5.061, 5.969, 5.837], [9.646, 5.351, 3.331], [8.244, 2.604, 0.684]], "Si": [[5.721, 1.173, 0.022], [2.582, 7.631, 3.717], [10.426, 0.512, 9.252], [9.308, 1.641, 1.348], [2.437, 9.105, 7.608]]}}, "structure_relaxed_by_dft": {"cubic_cell_side_angstrom": 10.546, "positions_angstrom": {"Al": [[9.545, 0.561, 3.747], [3.392, 6.412, 6.162], [2.636, 5.9, 9.999], [7.332, 1.134, 7.932], [6.598, 6.937, 5.788], [3.095, 1.097, 8.83], [8.037, 9.08, 4.482], [0.743, 8.562, 10.297], [5.138, 9.124, 3.664], [1.242, 10.301, 5.161], [7.996, 4.327, 0.534], [0.449, 9.16, 2.412], [2.247, 3.822, 7.875], [5.892, 3.453, 2.394], [0.171, 3.876, 3.468], [4.816, 4.296, 6.326], [2.631, 2.72, 5.344], [10.353, 5.39, 9.189]], "Hf": [[2.828, 4.04, 2.179], [6.142, 1.445, 5.08], [2.934, 0.46, 3.036], [10.127, 6.394, 1.632], [5.859, 7.008, 9.668], [5.396, 9.33, 7.316], [8.501, 8.219, 8.003], [5.925, 6.461, 2.277], [7.75, 8.938, 1.192], [9.981, 2.393, 6.616], [3.722, 8.992, 0.352], [7.869, 4.44, 7.754], [5.006, 4.012, 9.644], [7.993, 4.657, 4.203]], "O": [[3.491, 10.372, 7.611], [4.658, 4.642, 2.825], [2.491, 9.146, 4.263], [0.74, 6.754, 10.317], [5.756, 8.028, 0.944], [1.513, 5.056, 8.812], [9.65, 9.174, 3.754], [1.732, 9.497, 1.004], [2.314, 6.507, 4.827], [1.24, 7.527, 2.703], [4.202, 7.496, 3.279], [9.777, 3.848, 8.159], [7.635, 5.365, 6.065], [6.513, 7.366, 7.648], [7.319, 9.884, 8.008], [7.232, 4.588, 2.122], [6.841, 8.85, 3.118], [0.977, 4.758, 1.993], [5.661, 8.624, 5.406], [5.816, 0.761, 6.885], [2.143, 8.743, 9.15], [4.2, 9.74, 2.146], [10.331, 0.823, 5.387], [10.277, 1.117, 0.189], [9.264, 1.133, 8.227], [4.208, 5.772, 8.918], [1.354, 0.918, 8.818], [3.445, 7.945, 7.0], [4.893, 0.346, 4.086], [4.16, 0.615, 10.187], [7.711, 7.992, 9.86], [0.855, 0.166, 3.201], [9.537, 5.039, 0.214], [9.641, 3.566, 5.021], [5.521, 5.518, 0.535], [8.747, 0.284, 2.058], [8.17, 8.076, 5.919], [7.845, 0.348, 4.644], [6.734, 2.99, 3.895], [8.058, 6.935, 1.715], [1.829, 3.582, 4.053], [7.117, 4.747, 9.605], [5.478, 2.583, 0.908], [9.939, 8.513, 1.108], [3.282, 7.128, 0.512], [1.451, 2.768, 6.728], [6.33, 1.875, 9.234], [7.814, 2.518, 6.786], [3.096, 4.701, 6.625], [2.497, 1.021, 4.972], [3.182, 4.356, 0.241], [5.803, 4.006, 7.695], [6.876, 6.345, 4.059], [3.063, 2.12, 2.082], [10.102, 9.424, 9.172], [6.597, 10.539, 0.569], [4.449, 2.857, 5.389], [9.178, 6.313, 8.218], [3.476, 2.802, 8.632], [9.91, 2.341, 2.727], [4.882, 8.703, 9.195], [1.165, 9.364, 6.657], [5.053, 5.958, 5.822], [9.615, 5.344, 3.317], [8.214, 2.618, 0.666]], "Si": [[5.703, 1.171, 0.017], [2.566, 7.603, 3.706], [10.398, 0.524, 9.232], [9.274, 1.655, 1.342], [2.429, 9.082, 7.591]]}}, "run_times": ["melt and quench on the learned potential PET-MAD-S 1.6 (with VASP's single points, to correct its pressure), 6 runs (97 to 102 atoms): 4,329 to 8,425 s each on 4 vCPUs (AMD EPYC, Intel Xeon).", "r²SCAN+rVV10 relaxation in VASP, 6 runs (97 to 102 atoms): 252 to 567 s each on 16 vCPUs (AMD EPYC, Intel Xeon).", "r²SCAN response to a field in VASP, 4 runs (97 to 102 atoms): 633 to 1,356 s each on 16 vCPUs (AMD EPYC, Intel Xeon).", "r²SCAN+rVV10 force constants in VASP, 4 runs (97 to 102 atoms): 456 to 920 s each on 16 vCPUs (AMD EPYC, Intel Xeon).", "r²SCAN+rVV10 elastic constants in VASP, 6 runs (97 to 102 atoms): 637 to 1,121 s each on 16 vCPUs (AMD EPYC, Intel Xeon).", "HSE06 levels in VASP, 4 runs (97 to 102 atoms): 117 to 218 s each on 16 vCPUs (AMD EPYC, Intel Xeon).", "r²SCAN optical spectrum in VASP, 4 runs (97 to 102 atoms): 347 to 985 s each on 16 vCPUs (AMD EPYC, Intel Xeon)."]}